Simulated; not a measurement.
{"formula": "Ni5SnSi", "space_group": "P4/mmm", "property": "orbital make-up of the electronic states", "method": {"name": "r²SCAN, with Löwdin's projections of the states", "program": "our DFT code", "known_error": "In our tests on 61 crystals, our DFT code and VASP agreed within 0.05 eV on a centre and 1 point on a share nine times in ten, but another choice of orbitals often changes a share by 10 to 60% of itself, and typically moves a centre by 0.1 eV, or by 0.3 for an early metal's d and 0.7 for a metal's p."}, "notes": ["Our DFT code projects the states on free atoms' orbitals, made orthogonal by Löwdin's method, and our own script averages over energy, so counts and shares are approximate.", "A shell's centre is the mean energy of the middle 80% of its filled states, over all its element's atoms, and its marks are the means around their 10% and 90% points. Its count includes its share of the bonds, so a formally empty shell has one too.", "Energies are from the Fermi level, and states are counted down to −12 eV, or −17 for Sn 5s, Sn 5p and Si 3p. A shell may have gaps between its marks, so its centre is a mean and needn't be a level. Weight in a distant band can pull a mark far out, and the centre too.", "Densities of states are of both spins, and are converged to about 5%, except beside narrow peaks and in dips. Those at the Fermi level are averaged over about 0.1 eV, so beside a steep edge they take in its tail.", "The rest of the states lies in shells that aren't named, such as most elements' outer s, or in no orbital, as between the atoms. Most metals' empty p shells aren't projected on, so their neighbours' counts and shares take in part of that weight.", "These states are calculated without spin–orbit coupling, which would split Sn 5p."], "values": {"filled_shells": {"Ni 3d": {"electrons_per_atom": 8.9, "centre_eV": -1.93, "lower_mark_eV": -3.7, "upper_mark_eV": -0.8}, "Sn 5s": {"electrons_per_atom": 1.4, "centre_eV": -8.68, "lower_mark_eV": -10.6, "upper_mark_eV": -3.8}, "Sn 5p": {"electrons_per_atom": 3.0, "centre_eV": -4.43, "lower_mark_eV": -7.0, "upper_mark_eV": -2.0}, "Si 3p": {"electrons_per_atom": 3.2, "centre_eV": -4.27, "lower_mark_eV": -6.2, "upper_mark_eV": -1.3}}, "states_at_the_fermi_level_per_eV_per_atom": 0.18, "mean_states_per_eV_per_atom_in_ranges_from_the_fermi_level": {"−1.5 to 0 eV": 1.82, "−0.3 to 0 eV": 0.25, "0 to 0.3 eV": 0.22, "0 to 1.5 eV": 0.4}, "shares_at_the_fermi_level_percent": {"Ni 3d": 69, "Sn 5p": 12, "Si 3p": 8, "Sn 5s": 3, "the rest": 9}, "states_at_the_fermi_level_per_eV_per_atom_of_its_element": {"Ni 3d": 0.17, "Sn 5s": 0.038, "Sn 5p": 0.15, "Si 3p": 0.096}}, "structure": {"cell": {"a": 3.703, "c": 6.303}, "sites": [["Ni", "1a", 0, 0, 0], ["Ni", "4i", 0, 0.5, 0.2926], ["Sn", "1c", 0.5, 0.5, 0], ["Si", "1b", 0, 0, 0.5]], "relaxed_in": "r²SCAN", "starting_structure": "a calculated one from the Alexandria database"}, "ground_state": {"method": "r²SCAN", "program": "our DFT code", "energy_above_hull_meV_per_atom": 54, "magnetic_order": "none"}, "notes_on_the_results": {"notes": ["Within 1.5 eV of the Fermi level the density of states, per eV and atom and averaged over about 0.1 eV, is highest (3.37) at −1.15 eV. It stays above half of that from −2.03 to −0.83 eV, which reaches beyond those 1.5 eV. Within 1.5 eV of the Fermi level it is lowest (0.18) at −0.05 eV."]}, "run_times": {"this_property": ["Our DFT code, r²SCAN single point with density of states (7 atoms, 600 k-points, 3,564-point k-mesh for the density of states): 46 s on 4 vCPUs (AMD EPYC)."]}}